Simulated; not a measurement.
{"formula": "WCo5", "space_group": "P-62m", "property": "relaxed structure and formation energy", "method": {"name": "r²SCAN", "program": "dft", "known_error": "On magnetic metals in our tests, it missed measured formation enthalpies by 0.08 eV per atom and volumes by 2% on average. Its competing phases and elements may have used any of our builds. Put on one zero, their energies agreed within 0.13 meV per atom in nine of ten, but about one magnetic run in fifty ended in another state."}, "notes": ["A learned potential took the relaxation's first steps, and DFT finished it. No distortion of lower symmetry was looked for, except any that an order of spins or orbitals brings, so the crystal may be unstable against one.", "The values with spin–orbit coupling rest on a further run, with no atom moved and the spins started along c. All the others leave it out.", "The hull is built from a list of measured and predicted phases of these elements, in the same method. Most of those were relaxed by a learned potential and then loosely by DFT, which in a few left the potential's cell as it was.", "In our tests the cohesive energies of 22 transition metals missed by 0.4 eV per atom on average, and a compound carries its elements' errors in proportion.", "The states at the Fermi level are averaged over about 0.1 eV.", "A label such as Co1 counts that element's sites, in the structure's order.", "The formation energy is relative to bcc W and ferromagnetic fcc Co (lower in r²SCAN than its usual form).", "Our list of phases has no other structure of this formula, so none was compared.", "r²SCAN puts the magnetic metals Cr, Fe and Co too low in energy beside many of their compounds, so one that has been made can seem unstable, most of all where that element is among its competing phases. In our tests, the formation energies of CoSb, Co₂P, Zr₂Co, HfCo₂, FeGe, FeSi and Cr₃Si lay about 0.1 to 0.2 eV per atom above measured ones, but those of Pt's alloys with Cr or Fe (CrPt₃, FePt, FePt₃ and Fe₃Pt) lay about as far below.", "r²SCAN can give a metal moments that are too large, or that the real one lacks, and can choose the wrong order."], "values": {"formation_energy_eV_per_atom": 0.169, "energy_above_hull_meV_per_atom": 169, "cohesive_energy_eV_per_atom": 5.1, "band_gap_eV": 0.0, "states_at_fermi_level_per_eV_per_atom": 0.97, "unenhanced_sommerfeld_coefficient_mJ_per_K2_per_mol_of_atoms": 2.28, "density_g_per_cm3": 11.69, "volume_Å3_per_atom": 11.33, "magnetic_order": "ferromagnetic", "kind_of_order_is_decided_in_this_method": true, "net_moment_μB_per_formula_unit": 6.43, "formation_energy_with_spin_orbit_eV_per_atom": 0.172, "band_gap_with_spin_orbit_eV": 0.0, "states_at_fermi_level_with_spin_orbit_per_eV_per_atom": 1.0, "dimensions_of_bonding": 3, "is_polar": false, "nearest_neighbours_Å": {"Co–Co": 2.47, "W–Co": 2.53}, "neighbours": {"W": "12 Co (6 at 2.53 and 6 at 2.56 Å) [anticuboctahedron]", "Co1": "9 Co (6 at 2.49 and 3 at 2.53 Å) and 3 W at 2.53 Å [anticuboctahedron]", "Co2": "10 Co (4 at 2.47, 4 at 2.49 and 2 at 2.65 Å) and 2 W at 2.56 Å [anticuboctahedron]"}, "lowest_mixture_of_other_formulas": [{"formula": "Co", "share_of_atoms": 0.833}, {"formula": "W", "share_of_atoms": 0.167}], "energy_above_that_mixture_meV_per_atom": 169}, "structure": {"cell": {"a": 4.378, "c": 4.094}, "sites": [["W", "1a", 0, 0, 0], ["Co", "2c", "1/3", "2/3", 0], ["Co", "3g", 0.3497, 0, 0.5]], "relaxed_in": "r²SCAN", "before_relaxation": {"source": "a calculated one from the Alexandria database", "space_group": "P-62m", "cell": {"a": 4.416, "c": 4.046}, "sites": [["W", "1a", 0, 0, 0], ["Co", "2c", "1/3", "2/3", 0], ["Co", "3g", 0.3508, 0, 0.5]]}}, "run_times": {"relaxation_and_ground_state": ["The learned potential PET-OMat, first guess at the structure, which DFT may not use (6 atoms): 7 s on 4 vCPUs (Intel Xeon).", "r²SCAN single point, 3 runs (spin-polarised): from 21 s (6 atoms, 162 k-points) to 74 s (12 atoms, 320 k-points, light settings) on 4 vCPUs (Intel Xeon), summing to 2.3 min.", "r²SCAN relaxation (6 atoms, 9×9×9 k-mesh, spin-polarised, 8 steps): 35 s on 4 vCPUs (Intel Xeon).", "r²SCAN relaxation, 2 runs (12 atoms, 280 k-points, spin-polarised): 21 s (7 steps) and 39 s (9 steps) on 16 vCPUs.", "r²SCAN single point, 12 runs: from 7 s (6 atoms, 576 k-points, light settings) to 39 s (12 atoms, 288 k-points, spin-polarised, light settings) on 4 vCPUs (Intel Xeon), summing to 4.3 min.", "r²SCAN single point, 3 runs (12 atoms, spin-polarised): from 37 s (288 k-points, light settings) to 94 s (864 k-points) on 16 vCPUs (Intel Xeon), summing to 3.1 min.", "r²SCAN single point with band energies (6 atoms, 12×12×12 k-mesh, bands at 255 k-points, spin-polarised): 27 s on 16 vCPUs (Intel Xeon).", "r²SCAN single point with density of states (6 atoms, 7×7×7 k-mesh, 14×14×14 k-mesh for the density of states, spin-polarised): 23 s on 4 vCPUs (Intel Xeon).", "r²SCAN+SOC single point with density of states (6 atoms, 7×7×7 k-mesh, 14×14×14 k-mesh for the density of states): 15 s on 16 vCPUs (AMD EPYC).", "Together these used 1.8 vCPU-hours."]}}